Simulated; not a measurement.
{"formula": "Au2O(SeO3)2", "space_group": "Pba2", "property": "point defect", "of": {"defect": "interstitial Li"}, "method": {"name": "HSE06 supercell at one k-point, with the atoms held where r²SCAN+rVV10 left them after a search in PBEsol, and corrected for its size", "program": "VASP 6.6.1, with our DFT code for the band gap and the permittivities, and pydefect 0.10.1 for the correction", "known_error": "This sort of defect wasn't checked systematically, but donors' levels deeper than 0.1 eV were 0.3 eV from measured ones on average, and anion vacancies' 0.5 eV."}, "notes": ["Charges from +1 to −1 were calculated, in a supercell of 88 atoms whose images lie 10.5 Å apart. There, at one mean-value k-point, away from Γ, VASP relaxed eight defect structures with PBEsol, and then, with r²SCAN+rVV10, the best at each charge that the defect held. A relaxation stops, often at its first step in the second functional, once it is predicted to gain under 4 meV more in the first or 8 meV in the second, and that gain is counted. One that runs out of steps may have up to 50 meV left. The size correction (after Kumagai and Oba) uses a static permittivity of 4.3 to 9.6 by axis.", "Only its likeliest places were calculated, so a lower one may have been missed. Only the nearest neighbours are listed, so longer bonds may be left out.", "The remaining notes are on the crystal's structure and ground state.", "In our tests on compounds of Rh, Ir, Pd, Pt or Au with oxygen or a halogen, the gap in r²SCAN+rVV10 was typically 30 to 50% narrower than HSE06's, which may itself be too wide."], "caution": "Some of these results are doubtful; see the notes after them.", "structure": {"cell": {"a": 6.911, "b": 11.419, "c": 3.977}, "sites": [["Au", "4c", 0.1927, 0.0645, 0], ["Se", "4c", 0.1059, 0.3271, 0.2644], ["O", "2a", 0, 0, 0.6879], ["O", "4c", 0.0324, 0.2107, 0.0148], ["O", "4c", 0.1223, 0.6247, 0.3614], ["O", "4c", 0.1587, 0.4173, 0.9298]], "relaxed_in": "r²SCAN+rVV10", "starting_structure": "a calculated one from the Materials Project"}, "values": {"host_band_gap_eV": 3.0, "stable_charges": [1, 0], "further_charges_may_be_stable": true, "transition_levels": [{"charges": "+1/0", "above_valence_band_eV": 2.4, "below_conduction_band_eV": 0.59}]}, "ground_state": {"method": "r²SCAN+rVV10", "program": "our DFT code", "energy_above_hull_meV_per_atom": 5, "magnetic_order": "none"}, "notes_on_the_results": {"notes": ["VASP then ran HSE06 on three of the defect's structures and on the perfect cell, with the atoms held. Those are the states that were stable in r²SCAN or might become so, and the hybrid hasn't tested any other charge. The valence-band top is the perfect cell's highest level, moved by r²SCAN's step from its k-point to the true top, and the gap of 3.0 eV is HSE06's by our DFT code. These values leave out spin–orbit coupling, which widens the ground state's gap by 0.03 eV.", "As the Fermi level rises through the gap, the defect's charge goes from +1 to 0. (+1/0) lies 2.40 eV above the valence-band top and 0.59 eV below the conduction-band bottom. No negative state was found to be stable in the gap (but no starting structure put a second electron into the first one's distortion).", "Counting from the valence-band top, the study from r²SCAN+rVV10's energies, in the same gap, has (+1/0) at 2.21 eV. That study's energy at a charge of 0 isn't plain r²SCAN's, whose self-interaction tends to spread a carrier. The trapped electron's energy is taken from its orbital, as calculated in the same structure without that carrier. Not all of that study's levels are settled.", "At a charge of +1, it has 4 O at 1.92 to 2.21 Å. At a charge of 0, with one unpaired electron and 55% of the atoms' spin on one Au, it has 4 O at 1.90 to 2.27 Å.", "At a charge of −1, HSE06 leaves a force of 0.8 eV/Å, net of any in the perfect cell, on an atom of a localised state that misses being stable by 0.12 eV, so that state might gain up to some tenths of an eV by relaxing. With self-interaction taken out, the study in r²SCAN traps an electron 0.79 eV from the conduction-band bottom, at a charge of 0. Methods can differ by half an eV or more on such a carrier, even on one structure.", "HSE06 often makes so wide a gap too narrow, by a few tenths of an eV or, in the widest, by over 2 eV, so levels may lie further from one edge or both than is given, and one just inside the true gap may be missed."]}, "run_times": {"this_property": ["Our DFT code, r²SCAN single point, 2 runs (22 atoms): 20 s (30 k-points) and 49 s (120 k-points) on 4 vCPUs (AMD EPYC).", "Our DFT code, r²SCAN single point with band energies (22 atoms, 30 k-points, bands at 72 k-points): 19 s on 16 vCPUs (AMD EPYC).", "Our DFT code, r²SCAN single point with band energies, 3 runs (22 atoms): from 22 s (30 k-points, bands at 8 k-points) to 32 s (30 k-points, bands at 26 k-points) on 4 vCPUs (AMD EPYC), summing to 81 s.", "Our DFT code, HSE06 single point with band energies (22 atoms, 30 k-points, bands at 2 k-points): 1.9 min on 16 vCPUs (AMD EPYC).", "Our DFT code, r²SCAN DFPT Γ-point phonons, permittivity and Born charges with their ground state (22 atoms, 48 k-points, further k-points of its own for the field's response): 12 min on 4 vCPUs (Intel Xeon Platinum 8124M).", "pydefect, finite-size charge corrections, 19 runs: 2 to 4 s each on 4 vCPUs, summing to 52 s.", "Its runs, timed or not, include those on the perfect crystal, and the semilocal search for the defect's structures."]}}